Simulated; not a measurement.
{"step": "RuO(OH)* → RuO* + OH*", "face": "CsCl-type RuSi(110)", "about": "Part of a network of reactions for the thermal atomic layer deposition of RuSi on itself. The slab was cut from the crystal at rev-vdW-DF2's lattice (a = 2.931 Å), and is 6.3 Å thick, with its lowest 50% of atoms held and Ru and Si outermost. In rev-vdW-DF2 it had the lowest surface energy of 8 endings of 5 low-index faces that aren't polar, each in its smallest cell, at chemical potentials midway between those of the film's equilibria with its two neighbouring solids. In rev-vdW-DF2's tests of this slab with Cl, CO and an adatom, a finer k-mesh than the energies' moved an energy of adsorption by up to 0.03 eV (1.5%), a wider cell (where the site was the same) by 0.02 eV (1.1%), and more held layers by 0.04 eV (2.2%), where the percentages are of those energies' mean size. The film is taken to be this form of the crystal, though it may grow in another, or be amorphous.", "method": "Plane-wave PAW DFT in our DFT code. rev-vdW-DF2 made the structures and vibrations, from starts that learned potentials proposed, and r²SCAN+rVV10, optB88-vdW and RPBE are single points on those structures. optB88-vdW is close kin to rev-vdW-DF2, so their agreement shows little, and RPBE has no dispersion, so it binds large fragments too weakly. A star marks what is adsorbed. Each fragment is alone in its cell on a clean face, where a film that grows is crowded and rough. Energies are electronic, with no zero-point energy unless they say so. The slab is Ru32Si32, with its lowest 32 atoms held, in a cell of 0.97 nm² by 22.5 Å, with a dipole correction. Its k-mesh is 2×2 shifted for structures and 3×3 for energies, which are extrapolated from a Gaussian smearing of 0.2 eV. Each energy had a search for lower electronic states. rev-vdW-DF2's also tested for a magnet, and the other methods have spin only where it found one. Wavenumbers are with the slab held still, so by the reduced mass the stretch of a bond to one of its atoms is too low, by up to about half where that atom is much the lighter. Reactants and products are each at their lowest found, and apart, from runs that aren't among those timed here. Atoms count as bonded within 1.22 times the sum of their covalent radii plus 0.1 Å, and hollows of different stacking aren't told apart.", "search": "The learned potential PET-MAD began 18 scans and 40 guesses with the bonds half made, and refined the lowest, which it also tried at 24 other places. Another learned potential climbed from 32 copies of the lowest tops. DFT tried 3 of the lowest paths, and a lower one may exist. Moves between sites and conformers are taken to be faster than the step. One calculator jumped between all these structures, which is the likely cause of any warning on its trajectory's energy.", "known_errors": ["Against 15 barriers of small molecules on Ru, Rh, Ir and NiAl, derived from measurements (three are those of functionals that match molecular beams, one of them RPBE), the mean absolute error was 0.41 eV (46% of the mean size) in rev-vdW-DF2, 0.50 (55%) in r²SCAN+rVV10, 0.35 (39%) in optB88-vdW and 0.16 (18%) in RPBE. On average rev-vdW-DF2 put the 7 from the gas 0.56 eV (77%) too low, the 5 splittings on the surface 0.29 eV (31%) too low and the 3 recombinations 0.28 eV (22%) too high. In rev-vdW-DF2, 29 differences between them of over 0.2 eV (0.87 on average) were 58% off, and 86% had the right sign. So rev-vdW-DF2 missed our pass mark (0.2 eV and 25%, with differences under 50% off and 85% right in sign). RPBE met it. Trends between faces are barely tested. No measured case had a halogen, a precursor or a large ligand, or was on Mo or a silicide.", "In all 26 whole reactions that were checked against tabulated enthalpies (of metal halides, carbonyls and RuO₄), all four methods put the way from the gaseous precursor to the film too far uphill, by a mean 1.6 to 1.9 eV a molecule (47% to 57% of the mean size). Their spread doesn't show this error, and how it's shared among the steps is unknown.", "A random 162 steps were searched again on PET-MAD alone, about three times as hard and from another seed. In rev-vdW-DF2 its top was over 0.1 eV lower (about 14% of a typical barrier) in 24, and that much higher in 11. Only 10 of the lower ones were converged saddles that lead to the products, and those were at most 0.5 eV lower.", "As a test of the program alone, VASP made r²SCAN+rVV10 single points on the same structures for 1099 steps of smaller fragments without spin. Its barriers differed from our DFT code's by a mean 0.004 eV (0.6% of their mean size), and by at most 0.03."], "outcome": "The top is a saddle that was converged on DFT's forces, with a negative curvature along its mode. DFT relaxations from its two sides gave the structures before and after it. Those could stop at 0.05 eV/Å, so either may be a shelf and no true minimum.", "top_above_the_reactants_eV": {"rev-vdW-DF2": 0.85, "r²SCAN+rVV10": 0.93, "optB88-vdW": 0.66, "RPBE": 0.77, "range": "0.27 eV, 34% of their mean size (0.27 eV without RPBE)"}, "reaction_energy_eV": {"rev-vdW-DF2": 0.31, "r²SCAN+rVV10": 0.51, "optB88-vdW": 0.17, "RPBE": -0.04, "range": "0.55 eV, 214% of their mean size (0.34 eV without RPBE)", "signs": "differ, but only by RPBE's"}, "rates": {"about": "By transition-state theory, at kT/h over the highest in free energy of the top and the two sides, with no tunnelling, diffusion or count of equivalent paths. Where two fragments meet, a constant is per site, and is to be multiplied by both coverages. The adsorbate's atoms vibrate harmonically on a rigid slab, with imaginary modes and those under 50 cm⁻¹ raised to that, which understates the entropy of what is loosely bound.", "°C": [200, 300, 400], "forward": {"rev-vdW-DF2_zero_point_change_to_the_top_eV": -0.03, "rev-vdW-DF2_prefactor_over_the_top_at_300_°C_per_s": "6.7e+12", "log10_rate_constant_per_s": {"rev-vdW-DF2": [4.0, 5.6, 6.7], "r²SCAN+rVV10": [3.2, 4.9, 6.1], "optB88-vdW": [6.1, 7.3, 8.1], "RPBE": [4.9, 6.3, 7.3], "range": [2.9, 2.4, 2.0], "range_without_RPBE": [2.9, 2.4, 2.0]}}, "backward": {"rev-vdW-DF2_zero_point_change_to_the_top_eV": 0.0, "rev-vdW-DF2_prefactor_over_the_top_at_300_°C_per_s": "7.3e+11", "log10_rate_constant_per_s": {"rev-vdW-DF2": [6.1, 7.1, 7.8], "r²SCAN+rVV10": [7.5, 8.2, 8.7], "optB88-vdW": [6.6, 7.5, 8.1], "RPBE": [3.2, 4.7, 5.8], "range": [4.3, 3.5, 2.9], "range_without_RPBE": [1.4, 1.1, 0.9]}}}, "in_rev-vdW-DF2": {"apart": {"RuO(OH)*": "Ru to 2 Ru and 2 Si; O to 1 Ru (×2)", "RuO*": "Ru to 2 Ru and 2 Si", "OH*": "O to 1 Si"}, "along_the_path": {"before": {"eV_against_the_top_on_the_structures_mesh": -0.76, "parting_Ru1–O2_Å": 2.0, "bonded": "Ru to 2 Ru and 2 Si; O to 1 Ru; O to 1 Si"}, "top": {"eV_against_the_top_on_the_structures_mesh": 0.0, "parting_Ru1–O2_Å": 2.78, "bonded": "Ru to 1 Ru and 2 Si; O to 1 Si (×2)"}, "after": {"eV_against_the_top_on_the_structures_mesh": -0.45, "parting_Ru1–O2_Å": 4.49, "bonded": "Ru to 2 Ru and 2 Si; O to 1 Si (×2)"}}, "at_the_top": {"bonds_to_the_slab_Å": {"Ru1–Si(s)": [2.25, 2.63], "Ru1–Ru(s)": [2.51], "O2–Si(s)": [1.84], "O4–Si(s)": [1.68]}, "own_bonds_Å": {"O2–H3": 0.98, "Ru1–O4": 1.93}, "bader_charge_e": -1.93, "bader_charges_e": {"Ru1": 0.03, "O2": -1.29, "H3": 0.56, "O4": -1.23}, "work_function_eV": {"clean": 5.14, "with_it": 4.87}, "d_band_centre_of_the_bonded_atoms_when_clean_eV": -1.33, "moment_of_the_cell_μB": 0.78, "largest_move_of_a_slab_atom_Å": 0.7, "wavenumbers_cm-1": "63i 79 133 162 182 211 394 504 528 620 816 3550", "structure_Å": "Ru1 0.00 0.00 1.71; O2 -1.71 -2.19 1.69; H3 -2.43 -2.36 2.33; O4 1.41 1.21 2.23; Si(s) 1.80 1.60 0.65; Si(s) 0.07 -1.09 -0.25; Ru(s) -0.95 1.46 -0.09; Si(s) -1.72 -3.33 0.25"}}, "run_times": ["a search for a fragment's poses with the learned potential PET-MAD (68 atoms): 511 s on 16 vCPUs (AMD EPYC).", "a search for a step's saddles with the learned potential PET-MAD (68 atoms): 533 s on 16 vCPUs (AMD EPYC).", "rev-vdW-DF2 search for a saddle and its ends in our DFT code, with the learned potential PET-MAD choosing the steps (68 atoms): 1,807 s on 16 vCPUs (AMD EPYC).", "rev-vdW-DF2 relaxation of a slab in our DFT code (64 atoms): 22 s on 16 vCPUs (AMD EPYC).", "rev-vdW-DF2 single point on a slab in our DFT code, with a search for lower electronic states, 3 runs (64 to 68 atoms): 13 to 263 s each on 16 vCPUs (AMD EPYC).", "r²SCAN+rVV10 single point on a slab in our DFT code, with a search for lower electronic states, 2 runs (64 to 68 atoms): 57 to 304 s each on 16 vCPUs (AMD EPYC).", "optB88-vdW single point on a slab in our DFT code, with a search for lower electronic states, 2 runs (64 to 68 atoms): 25 to 195 s each on 16 vCPUs (AMD EPYC).", "RPBE single point on a slab in our DFT code, with a search for lower electronic states, 2 runs (64 to 68 atoms): 15 to 181 s each on 16 vCPUs (AMD EPYC).", "searches for saddles and their ends with a learned potential, and not DFT (68 atoms): 22 s on one shared H100.", "rev-vdW-DF2 force constants of an adsorbate by finite differences in our DFT code (68 atoms): 486 s on 16 vCPUs (AMD EPYC)."]}